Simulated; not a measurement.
{"material": "amorphous Ge₂₃As₉Se₆₈", "nominal_atomic_percent": {"As": 9.0, "Ge": 23.0, "Se": 68.0}, "how_its_cells_were_made": "A learned potential (a NEP) cooled 6 melts of about 100 atoms (starting temperature 1200 K) at 0.7 K/ps, under 0.3 GPa, and another, PET-MAD, annealed them. VASP, in r²SCAN+rVV10 without spin, then relaxed each glass's atoms and volume at 0 K. The melts were cooled under a load, which was chosen to bring six trial glasses near their measured densities. So fast a quench leaves more disorder than a real glass has, and the composition may really crystallise or unmix.", "cell": "Number 6 of 6. One cell's values scatter about the glass's.", "atoms_in_the_cell": {"As": 10, "Ge": 23, "Se": 69}, "structure": {"method": "A learned potential's quench, last relaxed in r²SCAN+rVV10 by our DFT code.", "cubic_cell_side_angstrom": 14.708, "positions_angstrom": {"As": [[12.06, 11.06, 1.22], [11.93, 0.38, 8.12], [2.8, 12.04, 7.33], [13.63, 1.73, 5.21], [8.66, 2.2, 13.23], [13.66, 4.39, 2.87], [9.56, 2.82, 10.13], [6.83, 13.18, 12.42], [12.52, 13.81, 3.16], [12.56, 4.96, 8.15]], "Ge": [[12.69, 6.94, 0.77], [4.51, 12.44, 2.29], [0.77, 6.16, 9.68], [3.57, 6.12, 3.15], [6.88, 2.1, 7.48], [13.33, 11.11, 11.34], [7.78, 10.5, 3.13], [10.1, 9.69, 12.03], [1.26, 11.73, 10.48], [0.27, 3.71, 11.54], [4.23, 5.23, 0.29], [3.9, 14.35, 13.06], [6.25, 2.55, 1.62], [0.63, 0.81, 13.35], [9.51, 0.1, 6.01], [5.22, 3.43, 5.2], [3.9, 9.59, 4.07], [10.34, 7.06, 7.32], [7.43, 10.24, 10.66], [10.85, 3.79, 0.93], [0.83, 9.66, 9.3], [7.58, 13.97, 2.75], [9.22, 9.15, 5.5]], "Se": [[10.59, 2.02, 6.9], [3.32, 0.49, 0.53], [0.01, 13.42, 4.04], [1.2, 10.26, 7.01], [6.85, 0.39, 0.78], [11.37, 5.32, 6.1], [12.65, 13.37, 0.76], [0.61, 11.2, 12.69], [10.89, 7.56, 12.64], [3.99, 5.47, 5.38], [11.53, 3.27, 3.14], [5.74, 0.6, 11.93], [6.92, 12.46, 10.11], [2.33, 4.75, 1.67], [13.95, 12.89, 9.87], [14.43, 4.02, 5.16], [5.75, 8.76, 9.95], [9.1, 8.54, 3.18], [4.74, 8.92, 6.2], [8.88, 5.14, 0.93], [12.97, 6.72, 3.11], [13.06, 0.81, 12.78], [9.4, 4.22, 12.1], [8.03, 3.76, 2.64], [2.27, 8.08, 3.27], [0.84, 0.93, 4.05], [13.28, 9.14, 9.95], [8.07, 11.23, 5.36], [5.06, 11.08, 6.97], [12.66, 4.77, 14.45], [14.28, 6.61, 7.7], [2.06, 0.03, 11.62], [14.0, 5.88, 11.54], [5.53, 6.43, 1.87], [2.77, 11.61, 3.97], [7.95, 10.07, 13.0], [7.55, 3.53, 5.7], [5.5, 3.4, 14.23], [9.36, 0.51, 3.68], [1.79, 4.02, 9.72], [8.09, 7.51, 6.81], [3.47, 6.46, 13.1], [13.51, 1.97, 10.77], [14.16, 9.87, 1.51], [10.4, 1.64, 0.12], [1.23, 3.12, 13.6], [4.52, 2.21, 7.12], [5.58, 9.95, 2.29], [11.24, 13.29, 6.6], [8.49, 12.08, 1.54], [7.52, 14.52, 7.26], [4.76, 12.14, 13.22], [11.34, 9.1, 6.53], [1.12, 14.29, 0.58], [9.46, 0.76, 11.44], [12.1, 11.49, 3.62], [7.24, 3.19, 9.55], [5.87, 13.35, 4.18], [6.7, 6.85, 11.05], [14.14, 1.12, 7.48], [4.61, 2.17, 3.29], [10.54, 7.92, 0.25], [3.4, 12.16, 9.71], [9.55, 9.65, 9.74], [2.32, 7.9, 9.91], [11.41, 11.58, 12.63], [4.78, 5.58, 11.35], [14.29, 8.35, 14.42], [10.93, 6.25, 9.46]]}}, "density": {"method": "The volume that VASP's r²SCAN+rVV10 gave after the learned potential's quench.", "known_error": "It was about 4% under the measured density in 32 chalcogenide glasses and films.", "g_per_cm3": 4.11}, "thermal_conductivity": {"method": "Calculated by the harmonic theory of Allen and Feldman, in r²SCAN+rVV10 without spin, by our plane-wave PAW DFT code. That relaxed the cell's atoms again at its volume, to 0.003 eV/Å, and found its force constants by perturbation theory, at 300 eV and Γ. They were interpolated to 4×4×4 wavevectors, with the long-ranged forces of the Born charges. A mode's diffusivity sums its couplings to the others by the heat flux, and we gave that sum's delta function a Gaussian's standard deviation of 0.39 meV, which is four spacings of the lower half of the modes. The modes have Bose–Einstein statistics, and the structure is frozen at every temperature. Anharmonicity, the long free paths of sound waves, any electrons' heat and a film's interfaces are left out.", "known_error": "It usually reads low, and it failed its check on changes. For about 35 chalcogenide glasses and films at room temperature, it gave a median of about 0.75 of the measured value, and 0.6 to 1.15 for eight in ten. Most bulk selenides read about 0.7, as did Ge₂Sb₂Te₅, the best-measured film, while one laboratory's films and two Te-rich glasses mostly read high. It followed the changes among bulk Ge–Ga–Se glasses, but among like tellurides it did worse than assuming none. Other temperatures are unchecked, and many such glasses soften or crystallise below 600 K.", "at_300_k_w_per_m_k": 0.129, "along_x_y_and_z_at_300_k_w_per_m_k": [0.108, 0.149, 0.129], "by_temperature_w_per_m_k": {"100 K": 0.115, "150 K": 0.122, "200 K": 0.126, "250 K": 0.128, "300 K": 0.129, "400 K": 0.13, "500 K": 0.13, "600 K": 0.131}}, "dielectric_response": {"method": "Perturbation theory in r²SCAN+rVV10 by our DFT code, on one shifted k-point, with the ions' part from the harmonic modes at Γ. One soft mode can dominate that part in a cell.", "known_error": "These weren't checked against measurements, and defect levels in a quenched cell's gap can inflate them. In 99 chalcogenide cells the electronic constant was a median 6% above that of a method in VASP, and the static one 9%.", "electronic_dielectric_constant": 6.11, "static_dielectric_constant": 8.75, "mean_born_charges_e": {"As": 1.67, "Ge": 2.29, "Se": -1.01}}, "run_times": ["r²SCAN+rVV10 relaxation, perturbation theory with a field and Allen–Feldman sums in our DFT code (102 atoms): 2,646 s on 16 vCPUs (AMD EPYC)."]}